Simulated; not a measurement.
{"formula": "Sr3ScRhO6", "space_group": "R-3c", "property": "dielectric response", "method": {"name": "r²SCAN perturbation theory, at 0 K", "program": "dft", "known_error": "In our tests against measurements, in r²SCAN, electronic permittivities under 5, in transition metals' compounds, were typically 10% off (4 crystals), and static ones under 20 were 4% off (85, mostly measured at room temperature)."}, "notes": ["The indices and the reflectance, at normal incidence, hold well below the gap and above the vibrations, and the polarisability is by Clausius and Mossotti's relation. A single permittivity is a mean over directions, and the single index and the reflectance follow from the mean electronic permittivity. The principal indices are listed lowest first, and the birefringence is their spread.", "Tensors have x along a and y in the plane of a and b, and a Born tensor is that of the atom at its site's listed position, with a row for each direction of the field.", "The listed frequencies are harmonic, at Γ and transverse, with each degenerate set given once. Stability away from Γ wasn't calculated.", "The remaining notes are on the crystal's structure and ground state.", "In our tests on compounds of Rh, Ir, Pd, Pt or Au with oxygen or a halogen, the gap in r²SCAN was typically 30 to 50% narrower than HSE06's, which may itself be too wide."], "structure": {"cell": {"a": 9.681, "c": 11.036}, "sites": [["Sr", "18e", 0.3695, 0, 0.25], ["Sc", "6a", 0, 0, 0.25], ["Rh", "6b", 0, 0, 0], ["O", "36f", 0.0206, 0.1733, 0.381]], "relaxed_in": "r²SCAN", "starting_structure": "a calculated one from the Materials Project"}, "values": {"static_permittivity": 13.2, "electronic_permittivity": 4.5, "ionic_permittivity": 8.74, "refractive_index": 2.12, "principal_refractive_indices": [2.037, 2.037, 2.28], "birefringence": 0.243, "reflectance_below_the_gap": 0.129, "electronic_polarisability_Å3_per_formula_unit": 19.2, "static_permittivity_tensor": [[11.8, 0, 0], [0, 11.8, 0], [0, 0, 16.1]], "electronic_permittivity_tensor": [[4.15, 0, 0], [0, 4.15, 0], [0, 0, 5.2]], "born_charges_e": [{"site": "Sr", "mean": 2.65, "tensor": [[2.75, 0, 0], [0, 2.91, 0.32], [0, 0.22, 2.3]]}, {"site": "Sc", "mean": 3.45, "tensor": [[2.09, 0, 0], [0, 2.09, 0], [0, 0, 6.16]]}, {"site": "Rh", "mean": 1.34, "tensor": [[1.14, -0.03, 0], [0.03, 1.14, 0], [0, 0, 1.75]]}, {"site": "O", "mean": -2.12, "tensor": [[-1.64, 0.44, -0.13], [0.36, -2.27, 0.28], [-0.23, 0.42, -2.47]]}], "infrared_active_frequencies_cm-1": [122, 127, 141, 151, 180, 184, 255, 269, 304, 325, 368, 379, 395, 407, 501, 515, 557], "permittivity_that_each_adds": [0.01, 0.01, 0.83, 0.0, 1.76, 2.08, 0.01, 0.02, 1.54, 0.07, 0.01, 0.07, 1.04, 0.36, 0.21, 0.14, 0.58], "other_optical_frequencies_cm-1": [115, 117, 128, 145, 158, 172, 177, 213, 219, 220, 237, 268, 276, 286, 347, 370, 383, 415, 483, 516, 543, 549, 579, 590, 615], "highest_polar_longitudinal_frequency_cm-1": 639}, "ground_state": {"method": "r²SCAN", "program": "dft", "energy_above_hull_meV_per_atom": 0, "magnetic_order": "none"}, "notes_on_the_results": {"notes": ["Of the 8.74 that the ions add to the mean permittivity, 2.08 comes from the vibration at 184 cm⁻¹ (kinetic energy 60% Sr, 22% Rh and 16% O), 1.76 from that at 180 cm⁻¹ (48% Sr, 37% Rh and 15% O) and 1.54 from that at 304 cm⁻¹ (66% Sc, 17% O and 16% Rh). The lowest vibration that adds 0.1 or more is at 141 cm⁻¹ (50% Sr, 27% Rh, 13% O and 11% Sc), and adds 0.83. The polar vibrations' mean frequency, weighted by what each adds and taken over inverse squares, is 215 cm⁻¹.", "The lowest optical vibration's kinetic energy is 97% Sr, and the highest one's 100% O.", "The structure's symmetry forbids piezoelectricity."]}, "run_times": {"this_property": ["r²SCAN DFPT Γ-point phonons, permittivity and Born charges with their ground state (22 atoms, 54 k-points, 54-point k-mesh for the density and further k-points of its own for the field's response): 48 s on 16 vCPUs (AMD EPYC)."]}}